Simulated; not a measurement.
{"formula": "Sr3Al3Ge2SbO14", "space_group": "P321", "property": "point defect", "of": {"defect": "O vacancy", "site": ["O", "2d", "1/3", "2/3", 0.8167]}, "method": {"name": "r²SCAN supercell at one k-point, searched from several starting structures in PBEsol, corrected for its size, and set against HSE06's band edges", "program": "VASP 6.6.1, with our DFT code for the band edges and the permittivity, and pydefect 0.10.1 for the correction", "known_error": "Seven anion vacancies' levels were 0.6 eV from measured ones on average; formation energies were 0.5 eV off for Schottky and Frenkel pairs, nearly all in halides, and a like calculation of neutral oxygen vacancies was 0.8 eV off."}, "notes": ["The remaining notes are on the crystal's structure and ground state.", "The gap in r²SCAN is typically 20 to 30% too narrow, by our tests."], "caution": "Some of these results are doubtful; see the notes after them.", "structure": {"cell": {"a": 8.311, "c": 5.051}, "sites": [["Sr", "3e", 0.4259, 0, 0], ["Al", "3f", 0.7512, 0, 0.5], ["Ge", "2d", "1/3", "2/3", 0.4771], ["Sb", "1a", 0, 0, 0], ["O", "2d", "1/3", "2/3", 0.8167], ["O", "6g", 0.0968, 0.2195, 0.7633], ["O", "6g", 0.1586, 0.6998, 0.334]], "relaxed_in": "r²SCAN", "starting_structure": "a calculated one from the Materials Cloud three-dimensional crystals database, as copied in the data set Massive Atomic Diversity"}, "values": {"host_band_gap_eV": 5.47, "stable_charges": [2, 0], "further_charges_may_be_stable": true, "transition_levels": [{"charges": "+2/0", "above_valence_band_eV": 2.21, "below_conduction_band_eV": 3.26}], "formation_energy_with_fermi_level_at_valence_band_top_eV": {"+2": -3.54, "+1": -1.14, "0": 0.87}, "formation_energy_with_fermi_level_in_mid_gap_eV": 0.87, "growth_for_these_energies": {"favours_the_defect": "most", "chemical_potentials_from_elements_at_0_K_eV": {"O": -2.59}, "in_equilibrium_with": ["elemental Sb", "solid SrAl₁₂O₁₉ from the Materials Project", "solid Sr₂Al₂GeO₇ (structure by analogy)", "solid Sr₃Al₂Ge₄O₁₄ from our own calculations"]}, "opposite_growth": {"chemical_potentials_from_elements_at_0_K_eV": {"O": -1.1}, "in_equilibrium_with": ["O₂ gas at 1000 K and 1 bar"], "adds_to_formation_energy_eV": 1.49}, "capture_of_a_carrier": {"charge_before": 2, "captures": "electron", "zero_phonon_line_eV": 3.06, "relaxation_energy_eV": 2.66, "mean_phonon_energy_meV": 17, "huang_rhys_factor": 152.3, "classical_barrier_to_nonradiative_capture_eV": 0.02, "emission_peak_if_radiative_eV": null, "emission_width_at_300_K_eV": null}}, "ground_state": {"method": "r²SCAN", "program": "our DFT code", "energy_above_hull_meV_per_atom": 0, "magnetic_order": "none"}, "notes_on_the_results": {"notes": ["Charges from +2 to 0 were calculated, in a supercell of 69 atoms whose images lie 9.7 Å apart. There, at one mean-value k-point, away from Γ, VASP relaxed eight defect structures with PBEsol, and then, with r²SCAN, the best at each charge that the defect held. A relaxation stops, often at its first step in the second functional, once it is predicted to gain under 4 meV more in the first or 8 meV in the second, and that gain is counted. One that runs out of steps may have up to 50 meV left. The size correction (after Kumagai and Oba) uses a static permittivity of 9.5 to 12.5 by axis. Of three sites it is on the one that is lowest at a charge of +2, by 0.64 and 0.82 eV in PBEsol. Its other charges were started only there, and on another site its levels may differ.", "Aligned by the mean electrostatic potential, HSE06's valence-band top lies 0.83 eV below r²SCAN's, and its conduction-band bottom 0.30 eV above r²SCAN's, whose gap is 4.34 eV with the supercell's settings. These values leave out spin–orbit coupling, which hardly changes the ground state's gap. Unless it is said below, a deep level stays put while those edges move, so its depth changes by that edge's shift.", "The level (+2/0) takes more than one electron at once (negative U), and there the charge +1 lies 0.20 eV higher.", "At a charge of +2, one Ge atom nearby moves 1.1 Å away from the site, and then has 4 O at 1.73 to 1.87 Å. At a charge of 0, its nearest Ge (at first 1.72 Å away) moves about 0.25 Å inwards.", "At a charge of +2 the defect can capture an electron from the conduction-band bottom, which frees 3.06 eV. The atoms then move, by 12.7 amu^½ Å in mass-weighted distance, and give 2.66 eV to phonons, so the emission peaks at 0.40 eV. Of that relaxation, 0.35 eV is the correction for the cell's size, mostly for the ions' polarisation beyond it. The motion and its forces are only those within the cell. By the forces that set off that motion, the phonons' mean energy is 17 meV, and so the Huang–Rhys factor is 152. That makes the band 0.51 eV wide at half its height in the cold, and 0.89 eV at 300 K. The two states' parabolas cross 0.02 eV up, which is the classical barrier to capture without light. Any error in HSE06's gap passes into these energies. This capture is at the level (+2/+1), 2.41 eV above the valence-band top and 3.06 eV below the conduction-band bottom. That isn't among the levels above, since the state at a charge of +1 misses being stable by 0.20 eV where it comes nearest. In that state, with one unpaired electron and 91% of the atoms' spin on one Ge and three O, its nearest Ge (at first 1.72 Å away) moves about 0.05 Å inwards. Stiff modes rule the phonons' mean energy, so the Huang–Rhys factor is a lower bound. By these energies so much of what the capture frees goes to phonons that it would hardly give light, so its peak and width are only for information. The electron is taken from its band's edge, though by this method it first traps itself in this crystal, by 0.36 eV, which would lower the zero-phonon line by as much. In our tests in GaN, this method's emission peaks were 0.15 to 0.9 eV too low.", "No run was made at a negative charge, since the search stops where PBEsol shows no level of the defect's own for more electrons, so such a state isn't ruled out.", "O₂ is taken as no richer than at 1000 K and 1 bar, and all else is at 0 K. With the Fermi level less than 1.77 eV above the valence-band top its energy is below zero, so it would form until it had pushed the Fermi level back.", "Only the nearest neighbours are listed, so longer bonds may be left out. HSE06 often makes so wide a gap too narrow, by a few tenths of an eV or, in the widest, by over 2 eV, so levels may lie further from one edge or both than is given, and one just inside the true gap may be missed. The edges' error also passes into the formation energies of charged states, and of those with a shallow or localised carrier."]}, "run_times": {"this_property": ["Our DFT code, r²SCAN single point (23 atoms, 36 k-points): 21 s on 4 vCPUs (Intel Xeon Platinum 8259CL).", "Our DFT code, HSE06 single point with band energies (23 atoms, 36 k-points, bands at 2 k-points): 74 s on 16 vCPUs (AMD EPYC).", "Our DFT code, r²SCAN single point with band energies (23 atoms, 72 k-points, bands at 4 k-points): 18 s on 4 vCPUs (AMD EPYC).", "Our DFT code, r²SCAN DFPT Γ-point phonons, permittivity and Born charges with their ground state (23 atoms, 36 k-points, further k-points of its own for the field's response): 71 s on 16 vCPUs (AMD EPYC).", "pydefect, finite-size charge corrections, 10 runs: 2 to 3 s each on 4 vCPUs (AMD EPYC), summing to 23 s.", "Its runs, timed or not, include those on the perfect crystal, and any on an element, but not those behind its hull of competing phases."]}}